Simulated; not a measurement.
{"series": "Substitutional Ti at the 30° Shockley partial in diamond-cubic elements", "what_changes": "the host", "about": "These values are gathered from the members' own records, and the series may have further members that aren't given here. A pair of members is compared in the methods that have both. The methods disagree on it if two put it in opposite orders, each by more than any stated margin, and it's otherwise too close to tell if one is within that margin. Signs are counted likewise. A percentage is null where the mean size is within the margin. Agreement between methods doesn't show that they're right.", "quantities": [{"quantity": "the binding energy at the best place found, with the Fermi level at mid-gap unless a note says otherwise, in eV (positive for attraction)", "methods_and_checks": ["Plane-wave PAW DFT, on periodic arrays of dislocations 1 to 4 nm apart. r²SCAN relaxed the structures, and the other methods are single points. This kind of calculation missed its small check against measurements. In Si, r²SCAN binds neutral O 44% and neutral B 90% more strongly than measured, and neutral Au 53% more weakly, though measurements average over sites. A weaker check of sites, mostly against images of nitride alloys, passed with 9 of 10: in eight cases in GaN, AlN and diamond (four from one experiment) r²SCAN puts the solute on the observed side of the core, as its size alone would, and in GaN it picks the dislocation that gathers more Al, but not the one that gathers more Mg. Binding energies in other hosts, and the charge levels, are unchecked."], "members": [{"member": "diamond", "r²SCAN": 3.88, "HSE06": 3.89, "dielectric-dependent r²SCAN hybrid": 3.96}, {"member": "Si", "r²SCAN": 1.01, "HSE06": 0.97, "dielectric-dependent r²SCAN hybrid": 0.97}, {"member": "Ge", "note": "Its charge is 0 at the core and −1 in the perfect crystal. Its record lists doubts.", "r²SCAN": 1.03, "HSE06": 0.87, "dielectric-dependent r²SCAN hybrid": 0.93}], "agreement": {"margin": 0.03, "all methods": {"on_each_member's_sign": {"agree": 3, "disagree": 0}, "on_each_pair's_order": {"agree": 2, "disagree": 0, "too_close_to_tell": 1}}, "HSE06 against r²SCAN": {"on_each_member's_sign": {"agree": 3, "disagree": 0}, "on_each_pair's_order": {"agree": 2, "disagree": 0, "too_close_to_tell": 1}, "mean_difference": -0.0633, "mean_absolute_difference_as_percent_of_the_mean_size": 3.5, "mean_absolute_difference_in_changes_between_members_as_percent_of_their_mean_size": 5.9}, "dielectric-dependent r²SCAN hybrid against r²SCAN": {"on_each_member's_sign": {"agree": 3, "disagree": 0}, "on_each_pair's_order": {"agree": 2, "disagree": 0, "too_close_to_tell": 1}, "mean_difference": -0.02, "mean_absolute_difference_as_percent_of_the_mean_size": 3.7, "mean_absolute_difference_in_changes_between_members_as_percent_of_their_mean_size": 6.3}}}]}